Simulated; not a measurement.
{"formula": "MgPtAuIn", "space_group": "P4mm", "property": "orbital make-up of the electronic states", "method": {"name": "r²SCAN, with Löwdin's projections of the states", "program": "our DFT code", "known_error": "In our tests on 61 crystals, our DFT code and VASP agreed within 0.05 eV on a centre and 1 point on a share nine times in ten, but another choice of orbitals often changes a share by 10 to 60% of itself, and typically moves a centre by 0.1 eV, or by 0.3 for an early metal's d and 0.7 for a metal's p."}, "notes": ["Our DFT code projects the states on free atoms' orbitals, made orthogonal by Löwdin's method, and our own script averages over energy, so counts and shares are approximate.", "A shell's centre is the mean energy of the middle 80% of its filled states, over all its element's atoms, and its marks are the means around their 10% and 90% points. Its count includes its share of the bonds, so a formally empty shell has one too.", "Energies are from the Fermi level, and states are counted down to −12 eV, or −17 for In 5s and In 5p. A shell may have gaps between its marks, so its centre is a mean and needn't be a level. Weight in a distant band can pull a mark far out, and the centre too.", "Densities of states are of both spins, and are converged to about 5%, except beside narrow peaks and in dips. Those at the Fermi level are averaged over about 0.1 eV, so beside a steep edge they take in its tail.", "The rest of the states lies in shells that aren't named, such as most elements' outer s, or in no orbital, as between the atoms. Most metals' empty p shells aren't projected on, so their neighbours' counts and shares take in part of that weight.", "These states are calculated without spin–orbit coupling, which would split Au 5d, In 5p and Pt 5d."], "structure": {"cell": {"a": 3.321, "c": 6.387}, "sites": [["Mg", "1a", 0, 0, 0], ["Pt", "1b", 0.5, 0.5, 0.2321], ["Au", "1b", 0.5, 0.5, 0.756], ["In", "1a", 0, 0, 0.4769]], "relaxed_in": "r²SCAN", "starting_structure": "a calculated one from the Alexandria database"}, "values": {"filled_shells": {"Pt 5d": {"electrons_per_atom": 9.3, "centre_eV": -3.28, "lower_mark_eV": -5.1, "upper_mark_eV": -1.7}, "Au 5d": {"electrons_per_atom": 9.7, "centre_eV": -5.06, "lower_mark_eV": -6.1, "upper_mark_eV": -3.6}, "In 5s": {"electrons_per_atom": 1.2, "centre_eV": -6.51, "lower_mark_eV": -9.5, "upper_mark_eV": -1.3}, "In 5p": {"electrons_per_atom": 2.4, "centre_eV": -4.25, "lower_mark_eV": -8.0, "upper_mark_eV": -0.7}}, "states_at_the_fermi_level_per_eV_per_atom": 0.28, "mean_states_per_eV_per_atom_in_ranges_from_the_fermi_level": {"−1.5 to 0 eV": 0.37, "−0.3 to 0 eV": 0.31, "0 to 0.3 eV": 0.27, "0 to 1.5 eV": 0.27}, "shares_at_the_fermi_level_percent": {"In 5p": 27, "Pt 5d": 22, "In 5s": 10, "Au 5d": 6, "the rest": 35}, "states_at_the_fermi_level_per_eV_per_atom_of_its_element": {"Pt 5d": 0.24, "Au 5d": 0.064, "In 5s": 0.11, "In 5p": 0.3}}, "ground_state": {"method": "r²SCAN", "program": "our DFT code", "energy_above_hull_meV_per_atom": 91, "magnetic_order": "none"}, "notes_on_the_results": {"notes": ["Within 1.5 eV of the Fermi level the density of states, per eV and atom and averaged over about 0.1 eV, is highest (0.44) at −0.85 eV. Within 1.5 eV of the Fermi level it is lowest (0.22) at +1.40 eV."]}, "run_times": {"this_property": ["Our DFT code, r²SCAN single point with density of states (4 atoms, 726 k-points, 4,400-point k-mesh for the density of states): 29 s on 4 vCPUs (AMD EPYC)."]}}